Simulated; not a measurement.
{"formula": "Mn5Co", "space_group": "Cmmm", "property": "Bader charges", "method": {"name": "r²SCAN, with Bader's analysis of the density", "program": "our DFT code", "known_error": "In our tests on over 100 crystals, our DFT code's and VASP's mean charges of an element differed by 0.01 e in the median, and by about 0.3 e at most, in perchlorates, where our DFT code's match a calculation with all the electrons."}, "notes": ["Sites are numbered by element in the order of the structure's list, and are given only where an element's atoms differ by 0.05 e or more.", "A Bader charge is not an oxidation state: in a salt it's usually smaller, and in an alloy it also counts how the atoms share the space.", "Our own script averages the atoms' charges, and gives any maximum of the density on a bond between two like atoms of a non-metal or metalloid to those atoms.", "Electrons between the atoms, as in an electride, count as an atom's unless the density has a maximum there.", "The remaining notes are on the crystal's structure and ground state.", "r²SCAN puts the magnetic metals Cr, Fe and Co too low in energy beside many of their compounds, so one that has been made can seem unstable, most of all where that element is among its competing phases.", "r²SCAN can give a metal moments that are too large, or that the real one lacks, and can choose the wrong order.", "r²SCAN's large moments on Mn made several metals' volumes over 5% too large in our tests."], "caution": "The crystal's structure or ground state is in some doubt; see the notes after the results.", "values": {"mean_charges_e": {"Mn": 0.12, "Co": -0.58}, "charges_of_unlike_sites_e": {"Mn1": 0.01, "Mn2": 0.12, "Mn3": 0.16}, "mean_basin_volumes_Å3": {"Mn": 13.4, "Co": 14.6}}, "structure": {"cell": {"a": 4.245, "b": 9.043, "c": 4.244}, "sites": [["Mn", "2a", 0, 0, 0], ["Mn", "4i", 0, 0.3375, 0], ["Mn", "4j", 0, 0.1666, 0.5], ["Co", "2c", 0.5, 0, 0.5]], "relaxed_in": "r²SCAN", "starting_structure": "a calculated one from the Alexandria database"}, "ground_state": {"method": "r²SCAN", "program": "our DFT code", "energy_above_hull_meV_per_atom": 52, "magnetic_order": "antiferromagnetic"}, "notes_on_the_results": {"notes": ["The remaining notes are on the crystal's structure and ground state.", "The crystal's relaxation moved far from the starting structure."]}, "run_times": {"this_property": ["Our DFT code, r²SCAN single point with Bader charges (12 atoms, 512 k-points, spin-polarised): 47 s on 16 vCPUs (AMD EPYC)."]}}